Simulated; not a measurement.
{"formula": "SrEuAg2S2F2", "space_group": "P4mm", "property": "Bader charges", "method": {"name": "r²SCAN, with Bader's analysis of the density", "program": "our DFT code", "known_error": "In our tests on over 100 crystals, our DFT code's and VASP's mean charges of an element differed by 0.01 e in the median, and by about 0.3 e at most, in perchlorates, where our DFT code's match a calculation with all the electrons."}, "notes": ["A Bader charge is not an oxidation state: in a salt it's usually smaller, and in an alloy it also counts how the atoms share the space.", "Our own script averages the atoms' charges, and gives any maximum of the density on a bond between two like atoms of a non-metal or metalloid to those atoms.", "Electrons between the atoms, as in an electride, count as an atom's unless the density has a maximum there.", "The remaining notes are on the crystal's structure and ground state.", "r²SCAN can make the volume of a compound of divalent Eu 5% too small.", "r²SCAN can choose the wrong magnetic order in a metal."], "caution": "The crystal's structure or ground state is in some doubt; see the notes after the results.", "structure": {"cell": {"a": 4.041, "c": 9.114}, "sites": [["Ag", "2c", 0.5, 0, 0], ["Sr", "1a", 0, 0, 0.3468], ["Eu", "1b", 0.5, 0.5, 0.6622], ["S", "1a", 0, 0, 0.8026], ["S", "1b", 0.5, 0.5, 0.1966], ["F", "2c", 0.5, 0, 0.5049]], "relaxed_in": "r²SCAN", "starting_structure": "a calculated one from the Open Quantum Materials Database"}, "values": {"mean_charges_e": {"Ag": 0.29, "Sr": 1.64, "Eu": 1.66, "S": -1.08, "F": -0.85}, "mean_basin_volumes_Å3": {"Ag": 18.2, "Sr": 17.0, "Eu": 18.3, "S": 25.2, "F": 13.3}}, "ground_state": {"method": "r²SCAN", "program": "our DFT code", "energy_above_hull_meV_per_atom": 31, "magnetic_order": "ferromagnetic", "kind_of_order_is_decided_in_this_method": false}, "notes_on_the_results": {"notes": ["The remaining notes are on the crystal's structure and ground state.", "The magnetic order is undecided, since the lowest states are too close to rank with confidence.", "r²SCAN puts europium's filled 4f states too high, which often closes a gap, and then makes its magnetic order unreliable. In that functional the crystal's electrons nearly fill whole bands, so the real one may well be a semiconductor."]}, "run_times": {"this_property": ["Our DFT code, r²SCAN single point with Bader charges (8 atoms, 576 k-points, spin-polarised): 61 s on 4 vCPUs (AMD EPYC)."]}}